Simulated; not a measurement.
{"formula": "Cs4CdCl6", "space_group": "R-3c", "property": "relaxed structure and formation energy", "method": {"name": "r²SCAN+rVV10", "program": "dft"}, "notes": ["A learned potential took the relaxation's first steps, and DFT finished it. No distortion of lower symmetry was looked for, except any that an order of spins or orbitals brings, so the crystal may be unstable against one.", "The hull is built from a list of measured and predicted phases of these elements, in the same method. Most of those were relaxed by a learned potential and then loosely by DFT, which in a few left the potential's cell as it was.", "A label such as Cs1 counts that element's sites, in the structure's order.", "The formation energy is relative to bcc Cs, hcp Cd and Cl₂ molecules.", "Our list of phases has no other structure of this formula, so none was compared.", "The gap of a halide in r²SCAN+rVV10 is typically 25 to 35% too narrow, by our tests."], "values": {"formation_energy_eV_per_atom": -2.122, "energy_above_hull_meV_per_atom": 6, "cohesive_energy_eV_per_atom": 3.24, "band_gap_eV": 4.65, "gap_is_direct": false, "least_direct_gap_eV": 4.67, "density_g_per_cm3": 3.69, "volume_Å3_per_atom": 35.08, "magnetic_order": "none", "dimensions_of_bonding": 3, "is_polar": false, "nearest_neighbours_Å": {"Cd–Cl": 2.67, "Cs–Cl": 3.36}, "neighbours": {"Cs1": "6 Cl at 3.36 Å [distorted CsCl₆ trigonal prism]", "Cs2": "8 Cl at 3.46 to 3.60 Å", "Cd": "6 Cl at 2.67 Å [CdCl₆ octahedron]", "Cl": "1 Cd at 2.67 Å and 5 Cs at 3.36 to 3.60 Å"}, "lowest_mixture_of_other_formulas": [{"formula": "Cs2CdCl4", "space_group": "I4/mmm", "share_of_atoms": 0.636, "formation_energy_eV_per_atom": -2.007}, {"formula": "CsCl", "space_group": "Pm-3m", "share_of_atoms": 0.364, "formation_energy_eV_per_atom": -2.341, "structure_is_from": "the Materials Project"}], "energy_above_that_mixture_meV_per_atom": 6}, "structure": {"cell": {"a": 12.767, "c": 16.403}, "sites": [["Cs", "6a", 0, 0, 0.25], ["Cs", "18e", 0.3668, 0, 0.25], ["Cd", "6b", 0, 0, 0], ["Cl", "36f", 0.0217, 0.1807, 0.4061]], "relaxed_in": "r²SCAN+rVV10", "before_relaxation": {"source": "a calculated one from the Alexandria database", "space_group": "R-3c", "cell": {"a": 13.152, "c": 16.693}, "sites": [["Cs", "6a", 0, 0, 0.25], ["Cs", "18e", 0.3711, 0, 0.25], ["Cd", "6b", 0, 0, 0], ["Cl", "36f", 0.0225, 0.1781, 0.4061]]}}, "notes_on_the_results": {"notes": ["The relaxed crystal is itself among the listed phases, one built by analogy with a form of Rb₄CdCl₆.", "No moments survive from a start with parallel spins.", "The band gap is indirect, from a point near k = (0, 0.63, 0.3) to Γ. The least direct gap lies at Γ. Here k is in the reciprocal axes of the conventional cell."], "on_the_method": {"known_error": "On compounds with a large volume per atom in our tests, it missed measured formation enthalpies by 0.06 eV per atom and volumes by 1.7% on average. Its competing phases and elements may have used any of our builds. Put on one zero, their energies agreed within 0.13 meV per atom in nine of ten, but about one magnetic run in fifty ended in another state."}}, "run_times": {"relaxation_and_ground_state": ["The learned potential PET-MAD, first guess at the structure, which DFT may not use (22 atoms): 16 s on 4 vCPUs (AMD EPYC).", "r²SCAN+rVV10 single point (22 atoms, 3×3×3 k-mesh, spin-polarised): 6 s on 16 vCPUs (AMD EPYC).", "r²SCAN+rVV10 relaxation, 2 runs (22 atoms): 7 s (3×3×3 k-mesh, 5 steps) and 19 s (54 k-points, 2 steps) on 16 vCPUs.", "r²SCAN+rVV10 single point with band energies, 3 runs (22 atoms, 3×3×3 k-mesh): from 5 s (bands at 15 k-points) to 8 s (bands at 25 k-points) on 16 vCPUs (AMD EPYC), summing to 20 s.", "Together these used 15 vCPU-minutes."]}}